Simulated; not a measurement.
{"formula": "Cd2SnSiP4", "space_group": "I-4", "property": "point defect", "of": {"defect": "Tm on Cd's site", "site": ["Cd", "2c", 0, 0.5, 0.25]}, "method": {"name": "HSE06 supercell at one k-point, with the atoms held where r²SCAN left them after a search in PBEsol, and corrected for its size, with the 4f electrons of Tm held in the core, as many as Tm³⁺ has", "program": "VASP 6.6.1, with our DFT code for the band gap and the permittivities, and pydefect 0.10.1 for the correction", "known_error": "This sort of defect wasn't checked systematically, but donors' levels deeper than 0.1 eV were 0.3 eV from measured ones on average, and anion vacancies' 0.5 eV; any level at which the 4f shell of Tm gains or loses an electron is missing, and so is any charge that needs one."}, "notes": ["VASP then ran HSE06 on four of the defect's structures and on the perfect cell, with the atoms held. Those are the states that were stable in r²SCAN or might become so, and the hybrid hasn't tested any other charge. The valence-band top is the perfect cell's highest level, moved by r²SCAN's step from its k-point to the true top, and the gap of 2.0 eV is HSE06's by our DFT code. These values leave out spin–orbit coupling, which hardly changes the ground state's gap.", "The 4f electrons of Tm are held in the core, so any band edge, level or trapping that they would bring is left out.", "Only the nearest neighbours are listed, so longer bonds may be left out.", "A shallow level's depth isn't the hybrid's own, since the model takes its mass and permittivity from the study in r²SCAN.", "The remaining notes are on the crystal's structure and ground state.", "The gap in r²SCAN is typically 20 to 30% too narrow, by our tests."], "values": {"host_band_gap_eV": 1.95, "stable_charges": [1, 0], "transition_levels": [{"charges": "+1/0", "above_valence_band_eV": 1.94, "below_conduction_band_eV": 0.01, "kind": "shallow donor"}]}, "structure": {"cell": {"a": 5.81, "c": 11.054}, "sites": [["Cd", "2a", 0, 0, 0], ["Cd", "2c", 0, 0.5, 0.25], ["Sn", "2b", 0, 0, 0.5], ["Si", "2d", 0, 0.5, 0.75], ["P", "8g", 0.2231, 0.2709, 0.6338]], "relaxed_in": "r²SCAN", "starting_structure": "a calculated one, made by putting other elements into a structure from the Materials Project or the Crystallography Open Database and relaxing it with the learned potential PET-OMat"}, "ground_state": {"method": "r²SCAN", "program": "our DFT code", "energy_above_hull_meV_per_atom": 4, "magnetic_order": "none"}, "notes_on_the_results": {"notes": ["Charges from +1 to −3 were calculated, in a supercell of 48 atoms whose images lie 10.7 Å apart. There, at one mean-value k-point, away from Γ, VASP relaxed 21 defect structures with PBEsol, and then, with r²SCAN, the best at each charge that the defect held. A relaxation stops, often at its first step in the second functional, once it is predicted to gain under 4 meV more in the first or 8 meV in the second, and that gain is counted. One that runs out of steps may have up to 50 meV left. The size correction (after Kumagai and Oba) uses a static permittivity of 12.7 to 13.0 by axis. Of two sites it is on the one that is lowest at a charge of +1, by 0.09 eV in PBEsol. Its other charges were started only there, and on another site its levels may differ.", "As the Fermi level rises through the gap, the defect's charge goes from +1 to 0. (+1/0) is shallow: no deeper state of its electron was found, and a hydrogen-like model with a calculated band mass of 0.16 free-electron masses binds it by roughly 0.013 eV. No negative state was found to be stable in the gap (though the crossing (+1/−1) lies only 0.01 eV inside the conduction band).", "Counting from the valence-band top, the study from r²SCAN's energies, in the same gap, has (+1/0) at 1.84 eV; (0/−1) at 1.89 eV.", "At a charge of +1, it has 4 P at 2.69 Å, where Cd had 4 P at 2.59 Å."]}, "run_times": {"this_property": ["Our DFT code, r²SCAN single point (8 atoms, 4×4×4 k-mesh): 9 s on 4 vCPUs (AMD EPYC).", "Our DFT code, HSE06 single point with band energies (8 atoms, 4×4×4 k-mesh, bands at 2 k-points): 47 s on 16 vCPUs (AMD EPYC).", "Our DFT code, r²SCAN single point with band energies (8 atoms, 5×5×5 k-mesh, bands at 4 k-points): 9 s on 4 vCPUs (AMD EPYC).", "Our DFT code, r²SCAN DFPT Γ-point phonons, permittivity and Born charges with their ground state (8 atoms, 75 k-points, 7×7×7 k-mesh for the density and further k-points of its own for the field's response): 45 s on 16 vCPUs (AMD EPYC).", "pydefect, finite-size charge corrections, 28 runs: 2 to 3 s each on 4 vCPUs (AMD EPYC), summing to 78 s.", "Its runs, timed or not, include those on the perfect crystal, and the semilocal search for the defect's structures."]}}